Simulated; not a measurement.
{"material": "amorphous Cu₅₉Zr₄₁", "nominal_atomic_percent": {"Cu": 59.0, "Zr": 41.0}, "how_its_cells_were_made": "The learned potential PET-MAD-S 1.6 cooled 6 melts of about 100 atoms (starting temperature 1800 to 1900 K) at 14 to 15 K/ps, with its pressure corrected to DFT's, to 45% of their starting temperature, and then to 300 K in a few ps. VASP, in r²SCAN at one k-point, without spin, then relaxed each glass's atoms and volume at 0 K. So fast a quench leaves more disorder than a real glass has, and the composition may really crystallise or unmix.", "cell": "Number 1 of 6. One cell's values scatter about the glass's.", "atoms_in_the_cell": {"Cu": 58, "Zr": 40}, "structure": {"method": "A learned potential's quench, relaxed in r²SCAN by VASP.", "cubic_cell_side_angstrom": 11.695, "positions_angstrom": {"Cu": [[10.99, 1.52, 3.33], [4.86, 6.88, 0.64], [6.67, 0.43, 4.28], [1.64, 9.83, 1.16], [10.66, 5.21, 1.19], [5.25, 4.24, 0.4], [6.14, 5.69, 6.25], [3.14, 9.42, 5.1], [10.28, 4.1, 7.72], [7.33, 2.37, 10.82], [10.35, 11.68, 6.95], [4.48, 1.28, 4.25], [0.99, 6.97, 9.95], [0.04, 11.4, 8.92], [2.59, 0.59, 8.92], [4.7, 8.19, 10.0], [3.79, 5.93, 6.74], [8.79, 7.98, 9.19], [8.96, 4.3, 5.8], [6.28, 8.14, 2.39], [3.16, 5.48, 1.55], [4.2, 5.43, 4.36], [8.41, 0.12, 11.25], [11.09, 8.91, 9.29], [9.14, 9.18, 11.42], [1.91, 4.89, 3.67], [1.94, 2.1, 3.87], [4.67, 4.04, 8.02], [1.32, 5.52, 0.1], [8.83, 0.48, 3.02], [0.48, 0.81, 5.28], [2.38, 3.25, 9.15], [0.54, 0.38, 1.54], [2.55, 7.71, 0.06], [5.31, 10.45, 5.93], [10.56, 10.82, 4.64], [0.92, 9.35, 3.76], [10.49, 8.21, 4.1], [9.99, 6.76, 11.04], [5.15, 10.18, 3.41], [11.53, 8.65, 11.62], [4.88, 0.36, 1.84], [7.07, 0.72, 9.05], [5.69, 6.35, 8.49], [0.77, 7.8, 7.69], [7.67, 11.18, 6.82], [2.71, 1.42, 1.35], [10.93, 5.8, 3.72], [6.33, 4.56, 10.02], [10.87, 11.07, 11.17], [10.74, 6.17, 6.15], [6.89, 9.74, 10.36], [2.81, 3.46, 11.64], [8.33, 6.23, 7.47], [3.44, 0.09, 11.25], [8.78, 5.06, 9.53], [5.98, 0.19, 11.33], [10.6, 6.47, 8.58]], "Zr": [[0.52, 2.03, 7.65], [1.91, 9.75, 10.05], [7.96, 9.78, 4.4], [9.88, 8.75, 6.65], [9.97, 1.92, 0.72], [6.79, 8.61, 7.45], [3.09, 3.37, 5.97], [8.91, 7.39, 1.88], [10.47, 10.18, 2.06], [8.32, 6.61, 4.82], [7.34, 10.38, 1.53], [8.95, 1.6, 5.51], [11.36, 4.21, 10.39], [4.55, 9.59, 0.57], [7.26, 3.59, 7.82], [6.9, 2.09, 1.98], [9.56, 2.01, 9.22], [1.54, 7.01, 5.22], [4.85, 10.75, 8.95], [0.59, 7.24, 2.0], [4.0, 3.28, 2.61], [8.23, 4.51, 0.35], [2.99, 0.31, 6.35], [1.26, 5.17, 7.71], [2.62, 11.25, 3.24], [9.11, 10.61, 9.0], [5.64, 1.31, 6.86], [6.32, 5.43, 2.57], [3.49, 8.36, 7.61], [0.92, 10.13, 6.57], [4.68, 2.21, 9.98], [11.63, 3.65, 5.15], [3.39, 7.81, 2.87], [9.16, 3.79, 3.13], [1.0, 1.44, 10.87], [0.75, 3.42, 1.81], [6.42, 3.51, 4.81], [7.02, 7.15, 10.93], [3.64, 5.61, 10.21], [5.41, 7.85, 4.88]]}}, "density": {"method": "The volume that VASP's r²SCAN gave after the learned potential's quench.", "known_error": "Against 31 measured amorphous metals it was 3% high on average, and its root-mean-square error in a change was 9%.", "g_per_cm3": 7.61}, "resistivity": {"method": "Calculated by the Kubo–Greenwood formula, in r²SCAN without spin, by our plane-wave PAW DFT code, at 500 eV on a shifted 3×3×3 mesh. The formula's delta function is broadened to a half-width of 0.1 eV at 1/e of its height. The conductivity is averaged over the axes. The structure is VASP's relaxed one, with no thermal motion, so the temperature enters only by the Fermi function. Spin–orbit coupling, localisation beyond the cell, and a real sample's impurities, voids and surfaces are left out.", "known_error": "It narrowly missed our bar on 93 measured amorphous metals with under 40% of Mn, Fe and Co. It was about 10% low on average, and the root-mean-square error of the logarithm was 26% (32% among films), against 53% for one constant. By a split made afterwards, the 71 that are based on transition metals give 21% against 28%, with 83% of clearly different pairs in the right order, where our bar is 85%. All ten that measure over 300 µΩ cm came out at 0.4 to 0.7 of that. Only one of the 93 held nitrogen, and none was a boride or phosphide of an early transition metal.", "cautions": ["Some of these results are doubtful; see the notes after them."], "at_300_k_microohm_cm": 169.0, "at_other_broadenings_microohm_cm": {"0.05 eV": 176.0, "0.2 eV": 160.0, "0.4 eV": 154.0}, "notes_on_the_results": {"cautions": ["In this cell, the program found no broadening at which the conductivity is level at 300 K.", "Among the checked alloys that were calculated at 100 to 200 µΩ cm, one constant did as well as this method (22%), so a small difference from another such alloy may not be real."]}}, "density_of_states": {"method": "Our sums over the same levels, in r²SCAN without spin, by our plane-wave PAW DFT code, each broadened by exp(−x²/s²) with s = 0.15 eV, and counting both spins.", "known_error": "It wasn't checked against measurements. A measured Sommerfeld coefficient is larger than the bare one, by the electrons' coupling to vibrations and spins.", "at_the_fermi_level_per_ev_and_atom": 0.75}, "run_times": ["r²SCAN ground state and Kubo–Greenwood sums in our DFT code (98 atoms): 336 s on 16 vCPUs (AMD EPYC)."]}